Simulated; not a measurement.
{"formula": "TiNi9Zn2", "space_group": "P4/mmm", "property": "relaxed structure and formation energy", "method": {"name": "r²SCAN", "program": "dft", "known_error": "On magnetic metals in our tests, it missed measured formation enthalpies by 0.08 eV per atom and volumes by 2% on average. Its competing phases and elements may have used any of our builds. Put on one zero, their energies agreed within 0.13 meV per atom in nine of ten, but about one magnetic run in fifty ended in another state."}, "notes": ["A learned potential took the relaxation's first steps, and DFT finished it. No distortion of lower symmetry was looked for, except any that an order of spins or orbitals brings, so the crystal may be unstable against one.", "The hull is built from a list of measured and predicted phases of these elements, in the same method. Most of those were relaxed by a learned potential and then loosely by DFT, which in a few left the potential's cell as it was.", "In our tests the cohesive energies of 22 transition metals missed by 0.4 eV per atom on average, and a compound carries its elements' errors in proportion.", "The states at the Fermi level are averaged over about 0.1 eV.", "A label such as Ni1 counts that element's sites, in the structure's order.", "The formation energy is relative to ω-Ti (lower in r²SCAN than its usual form), ferromagnetic fcc Ni and hcp Zn.", "Our list of phases has no other structure of this formula, so none was compared.", "r²SCAN can give a metal moments that are too large, or that the real one lacks, and can choose the wrong order."], "caution": "Some of these results are doubtful; see the notes after them.", "structure": {"cell": {"a": 3.551, "c": 10.6}, "sites": [["Ti", "1a", 0, 0, 0], ["Ni", "1c", 0.5, 0.5, 0], ["Ni", "2e", 0, 0.5, 0.5], ["Ni", "2h", 0.5, 0.5, 0.3337], ["Ni", "4i", 0, 0.5, 0.1685], ["Zn", "2g", 0, 0, 0.3357]], "relaxed_in": "r²SCAN", "before_relaxation": {"source": "a calculated one from the Alexandria database", "space_group": "P4/mmm", "cell": {"a": 3.594, "c": 10.735}, "sites": [["Ti", "1a", 0, 0, 0], ["Ni", "1c", 0.5, 0.5, 0], ["Ni", "2e", 0, 0.5, 0.5], ["Ni", "2h", 0.5, 0.5, 0.3332], ["Ni", "4i", 0, 0.5, 0.1675], ["Zn", "2g", 0, 0, 0.3352]]}}, "values": {"formation_energy_eV_per_atom": -0.234, "energy_above_hull_meV_per_atom": 6, "cohesive_energy_eV_per_atom": 4.36, "band_gap_eV": 0.0, "states_at_fermi_level_per_eV_per_atom": 0.59, "unenhanced_sommerfeld_coefficient_mJ_per_K2_per_mol_of_atoms": 1.39, "density_g_per_cm3": 8.78, "volume_Å3_per_atom": 11.14, "magnetic_order": "ferromagnetic", "kind_of_order_is_decided_in_this_method": false, "net_moment_μB_per_formula_unit": 2.91, "dimensions_of_bonding": 3, "is_polar": false, "nearest_neighbours_Å": {"Ni–Ni": 2.49, "Ni–Zn": 2.49, "Ti–Ni": 2.51}, "neighbours": {"Ti": "12 Ni (4 at 2.51 and 8 at 2.52 Å) [cuboctahedron]", "Ni1": "4 Ti at 2.51 Å and 8 Ni at 2.52 Å [cuboctahedron]", "Ni2": "4 Zn at 2.49 Å and 8 Ni (4 at 2.50 and 4 at 2.51 Å) [cuboctahedron]", "Ni3": "8 Ni (4 at 2.49 and 4 at 2.50 Å) and 4 Zn at 2.51 Å [cuboctahedron]", "Ni4": "8 Ni (2 at 2.49, 4 at 2.51 and 2 at 2.52 Å), 2 Zn at 2.51 Å and 2 Ti at 2.52 Å [cuboctahedron]", "Zn": "12 Ni (4 at 2.49 and 8 at 2.51 Å) [cuboctahedron]"}, "shortest_distances_of_other_pairs_Å": {"Zn–Zn": 3.48, "Ti–Ti": 3.55, "Ti–Zn": 3.56}, "lowest_mixture_of_other_formulas": [{"formula": "Ti3Ni12Zn", "space_group": "P4/mmm", "share_of_atoms": 0.444, "formation_energy_eV_per_atom": -0.381, "structure_is_from": "Alexandria"}, {"formula": "NiZn", "space_group": "P4/mmm", "share_of_atoms": 0.278, "formation_energy_eV_per_atom": -0.254, "structure_is_from": "the Materials Project"}, {"formula": "Ni", "share_of_atoms": 0.278}], "energy_above_that_mixture_meV_per_atom": 6}, "notes_on_the_results": {"notes": ["The relaxed crystal is itself among the listed phases, one from Alexandria.", "The magnetic order is undecided, since the lowest states are too close to rank with confidence."]}, "run_times": {"relaxation_and_ground_state": ["The learned potential PET-OMat, first guess at the structure, which DFT may not use (12 atoms): 16 s on 4 vCPUs (AMD EPYC).", "r²SCAN single point, 13 runs (12 atoms): from 13 s (100 k-points, spin-polarised) to 44 s (324 k-points, spin-polarised, light settings) on 4 vCPUs (AMD EPYC), summing to 5.5 min.", "r²SCAN single point, 4 runs (spin-polarised): from 15 s (12 atoms, 784 k-points) to 50 s (24 atoms, 392 k-points) on 16 vCPUs (AMD EPYC), summing to 98 s.", "r²SCAN relaxation (12 atoms, 288 k-points, spin-polarised, 5 steps): 17 s on 16 vCPUs (AMD EPYC).", "r²SCAN single point with band energies (12 atoms, 784 k-points, bands at 164 k-points, spin-polarised): 24 s on 16 vCPUs (AMD EPYC).", "Together these used 60 vCPU-minutes."]}}